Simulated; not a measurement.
{"formula": "C14H20N6NiS4", "space_group": "P-1", "property": "electric field gradients and quadrupole couplings", "method": {"name": "r²SCAN+rVV10", "program": "our DFT code", "known_error": "In our tests on 74 crystals, 83 quadrupole couplings of various elements lay typically 10% from the measured ones, and within 25% four times in five, though small ones can be far off."}, "notes": ["The gradients are for atoms at rest. Vzz is the tensor's principal value of largest size. A coupling is the size of eQVzz/h, for the isotope's tabulated quadrupole moment Q (Stone, IAEA, INDC(NDS)-0833, 2021). A site's number counts its element's sites in the structure's order.", "The gradient at Ni is less sure than the known error says. In our repeats of gradients over 0.3 × 10²¹ V/m² that passed our other checks, our DFT code's and VASP's sizes differed by over a quarter at 17 of 48 sites of Ni and 12 of 44 of Ir, against 4% of all others.", "Our tests had no ²H, and no ¹⁴N in a molecule. Where water or a CH₃, NH₃ or NH₄ group turns, a measured coupling is an average, and can be far smaller."], "caution": "The crystal's structure or ground state is in some doubt; see the notes after the results.", "structure": {"cell": {"a": 7.312, "b": 8.394, "c": 9.994, "alpha": 65.17, "beta": 64.55, "gamma": 85.38}, "sites": [["Ni", "1a", 0, 0, 0], ["C", "2i", 0.0513, 0.7038, 0.7111], ["C", "2i", 0.0619, 0.8285, 0.7682], ["C", "2i", 0.1655, 0.9953, 0.6629], ["C", "2i", 0.2699, 0.0508, 0.4923], ["C", "2i", 0.3294, 0.8344, 0.228], ["C", "2i", 0.377, 0.5219, 0.3071], ["C", "2i", 0.3967, 0.7057, 0.0334], ["N", "2i", 0.0398, 0.599, 0.6666], ["N", "2i", 0.2995, 0.6734, 0.2089], ["N", "2i", 0.3576, 0.1021, 0.3509], ["H", "2i", 0.1454, 0.6394, 0.2539], ["H", "2i", 0.2469, 0.806, 0.3569], ["H", "2i", 0.2703, 0.9425, 0.156], ["H", "2i", 0.293, 0.4964, 0.4356], ["H", "2i", 0.3535, 0.4066, 0.2906], ["H", "2i", 0.3417, 0.8209, 0.9651], ["H", "2i", 0.353, 0.5906, 0.0249], ["H", "2i", 0.4918, 0.865, 0.1867], ["H", "2i", 0.4387, 0.2717, 1.0122], ["H", "2i", 0.461, 0.4419, 0.7367], ["S", "2i", 0.0615, 0.2333, 0.0222], ["S", "2i", 0.1719, 0.1458, 0.7383]], "relaxed_in": "r²SCAN+rVV10", "starting_structure": "a measured one from the Crystallography Open Database"}, "values": {"sites": {"Ni": {"Vzz_1e21_V_per_m2": -15.7, "asymmetry": 0.59, "isotope": "61Ni", "quadrupole_coupling_size_MHz": 61.6, "highest_NQR_line_MHz": 32.6}, "C1": {"Vzz_1e21_V_per_m2": -3.67, "asymmetry": 0.14}, "C2": {"Vzz_1e21_V_per_m2": 1.03, "asymmetry": 0.45}, "C3": {"Vzz_1e21_V_per_m2": 0.92, "asymmetry": 0.65}, "C4": {"Vzz_1e21_V_per_m2": -3.51, "asymmetry": 0.08}, "C5": {"Vzz_1e21_V_per_m2": 4.12, "asymmetry": 0.03}, "C6": {"Vzz_1e21_V_per_m2": 4.12, "asymmetry": 0.07}, "C7": {"Vzz_1e21_V_per_m2": 4.03, "asymmetry": 0.1}, "N1": {"Vzz_1e21_V_per_m2": -7.07, "asymmetry": 0.32, "Vzz_axis": "towards a neighbouring C", "isotope": "14N", "quadrupole_coupling_size_MHz": 3.49, "highest_NQR_line_MHz": 2.9}, "N2": {"Vzz_1e21_V_per_m2": -1.59, "asymmetry": 0.13, "Vzz_axis": "towards a neighbouring H", "isotope": "14N", "quadrupole_coupling_size_MHz": 0.784, "highest_NQR_line_MHz": 0.614}, "N3": {"Vzz_1e21_V_per_m2": -7.68, "asymmetry": 0.26, "Vzz_axis": "towards a neighbouring C", "isotope": "14N", "quadrupole_coupling_size_MHz": 3.79, "highest_NQR_line_MHz": 3.09}, "H1": {"Vzz_1e21_V_per_m2": 2.86, "asymmetry": 0.03, "isotope": "2H", "quadrupole_coupling_size_MHz": 0.197, "highest_NQR_line_MHz": 0.15}, "H2": {"Vzz_1e21_V_per_m2": 2.77, "asymmetry": 0.08, "isotope": "2H", "quadrupole_coupling_size_MHz": 0.191, "highest_NQR_line_MHz": 0.147}, "H3": {"Vzz_1e21_V_per_m2": 2.71, "asymmetry": 0.07, "isotope": "2H", "quadrupole_coupling_size_MHz": 0.187, "highest_NQR_line_MHz": 0.144}, "H4": {"Vzz_1e21_V_per_m2": 2.69, "asymmetry": 0.08, "isotope": "2H", "quadrupole_coupling_size_MHz": 0.186, "highest_NQR_line_MHz": 0.143}, "H5": {"Vzz_1e21_V_per_m2": 2.72, "asymmetry": 0.09, "isotope": "2H", "quadrupole_coupling_size_MHz": 0.188, "highest_NQR_line_MHz": 0.145}, "H6": {"Vzz_1e21_V_per_m2": 2.72, "asymmetry": 0.07, "isotope": "2H", "quadrupole_coupling_size_MHz": 0.188, "highest_NQR_line_MHz": 0.145}, "H7": {"Vzz_1e21_V_per_m2": 2.77, "asymmetry": 0.08, "isotope": "2H", "quadrupole_coupling_size_MHz": 0.192, "highest_NQR_line_MHz": 0.148}, "H8": {"Vzz_1e21_V_per_m2": 2.7, "asymmetry": 0.09, "isotope": "2H", "quadrupole_coupling_size_MHz": 0.186, "highest_NQR_line_MHz": 0.144}, "H9": {"Vzz_1e21_V_per_m2": 2.68, "asymmetry": 0.07, "isotope": "2H", "quadrupole_coupling_size_MHz": 0.185, "highest_NQR_line_MHz": 0.142}, "H10": {"Vzz_1e21_V_per_m2": 2.72, "asymmetry": 0.09, "isotope": "2H", "quadrupole_coupling_size_MHz": 0.188, "highest_NQR_line_MHz": 0.145}, "S1": {"Vzz_1e21_V_per_m2": 19.1, "asymmetry": 0.29, "isotope": "33S", "quadrupole_coupling_size_MHz": 32.1, "highest_NQR_line_MHz": 16.3}, "S2": {"Vzz_1e21_V_per_m2": 18.9, "asymmetry": 0.26, "isotope": "33S", "quadrupole_coupling_size_MHz": 31.7, "highest_NQR_line_MHz": 16.0}}}, "ground_state": {"method": "r²SCAN+rVV10", "program": "our DFT code", "energy_above_hull_meV_per_atom": 240, "magnetic_order": "none"}, "notes_on_the_results": {"notes": ["By Löwdin's projections, N1's p orbital along the axis of Vzz holds 1.48 electrons, and the two across it 1.14 each on average; N2's p orbital along the axis of Vzz holds 1.35 electrons, and the two across it 1.23 each on average; N3's p orbital along the axis of Vzz holds 1.49 electrons, and the two across it 1.12 each on average. These counts move charge from anions to cations, so they compare only between sites with like neighbours, and to about 0.03 electron. In our tests such counts followed large changes of a gradient, but not always those of about 10%.", "The remaining notes are on the crystal's structure and ground state.", "Its volume ends 6% smaller than in the measured structure from which it began. The calculation leaves out thermal and zero-point expansion.", "In our tests on crystals of molecules, so narrow a gap in r²SCAN+rVV10 was typically 40 to 50% narrower than HSE06's."]}, "run_times": {"this_property": ["Our DFT code, r²SCAN+rVV10 single point with electric field gradients (45 atoms, 96 k-points): 26 s on 16 vCPUs (AMD EPYC).", "Our DFT code, r²SCAN+rVV10 single point (45 atoms, 96 k-points): 35 s on 16 vCPUs (AMD EPYC).", "Together these used 16 vCPU-minutes."]}}